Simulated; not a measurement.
{"formula": "CaLa2Cu2Zn2Si4", "space_group": "Immm", "property": "optical response and colour of a metal", "method": {"name": "r²SCAN", "program": "dft", "known_error": "In our tests on 21 metals, its reflectance near 633 nm missed the measured one by 4 percentage points in the median, but by 19 to 28 in copper, TiN and AuAl₂, and in an earlier test by 38 in VN."}, "notes": ["The spectrum is that of independent particles, without local fields or spin–orbit coupling. The free electrons' damping isn't calculated, but taken as 0.1 eV. The transitions between bands are smeared by 0.1 eV, and their lifetimes, which would smooth peaks and dips, are left out.", "A reflectance is a flat surface's at normal incidence, and the colour is that of its mirror reflection in daylight. They and ε are means over polarisations. The film is free-standing and has that mean ε, and the sunlight is AM1.5G. The sphere is far smaller than the wavelength, and a value for a range is a mean over photon energy.", "r²SCAN misplaces the f levels of La, so the transitions from or to them are unreliable.", "The lowest plasmon is taken as the first energy at which ε₁ rises through zero with an ε₂ under 2, or under 5 if that zero is sharp. The strongest peak of energy loss can lie far higher. Over 8 eV ε₁ often grazes zero, so the plasmon can be many eV wide, and another zero could have counted. Its energy hasn't been tested against measurement."], "structure": {"cell": {"a": 4.169, "b": 4.252, "c": 24.402}, "sites": [["Ca", "2a", 0, 0, 0], ["La", "4j", 0.5, 0, 0.1453], ["Cu", "4j", 0.5, 0, 0.4071], ["Zn", "4i", 0, 0, 0.25], ["Si", "4i", 0, 0, 0.4514], ["Si", "4j", 0.5, 0, 0.3097]], "relaxed_in": "r²SCAN", "starting_structure": "a calculated one from the Open Quantum Materials Database"}, "values": {"unscreened_plasma_energy_of_free_electrons_eV": 2.74, "least_unscreened_plasma_energy_over_polarisations_eV": 1.47, "polarisation_of_plasmon_and_onset": "along a", "lowest_plasmon_eV": 13.94, "interband_onset_eV": null, "reflectance_percent": {"450 nm": 48, "550 nm": 52, "633 nm": 50, "650 nm": 49}, "permittivity_at_633_nm": {"ε1": 7.8, "ε2": 20}, "interband_ε2": {"0.5 eV": 32, "0.75 eV": 30, "1 eV": 24, "1.25 eV": 20, "1.5 eV": 18, "2 eV": 20, "3 eV": 16, "5 eV": 7.9}, "colour_CIELAB": {"L*": 77, "a*": -1, "b*": 2, "C*": 3}, "sunlight_absorbed_by_an_opaque_piece_percent": 49, "daylight_through_a_10_nm_film_percent": 22, "width_of_hyperbolic_range_eV": 0.0, "absorption_of_a_small_sphere_in_water_um2_per_um3": {"400 to 700 nm": 13, "700 to 1350 nm": 5.4}, "mean_interband_ε2_from_800_to_2500_nm": 25}, "ground_state": {"method": "r²SCAN", "program": "dft", "energy_above_hull_meV_per_atom": 47, "magnetic_order": "none"}, "notes_on_the_results": {"notes": ["The free electrons' plasma energy is 2.74 eV (3.5 along a, 2.8 along b and 1.5 along c). The plasmon is given for light polarised along a, where the crystal conducts best. That polarisation's ε₁ first rises through zero at 0.57 eV, but with an ε₂ of 44 that is too damped to count as a plasmon. The lowest zero that is sharp, or has little loss, is the plasmon at 13.94 eV.", "For light polarised along a, the ε₂ of the transitions between bands is already over 1 at 0.3 eV, the lowest energy that is looked at, so no onset is given. A clear window, in which it stays under 1 just above the plasmon, is looked for only where the plasmon lies under 5 eV.", "At 633 nm, depending on the polarisation, it reflects 50% along a, 48% along b and 51% along c, a contrast of 3 points.", "The absorption of a small sphere of it in water has no strong, clear peak between 0.5 and 5 eV, but rises to 65 μm² per μm³ by 5 eV. The sphere's plasmon needs ε₁ near −3.5 and a small ε₂.", "From 2.66 eV to 3.26 eV, ε₁ is negative for one polarisation and positive for another, and that is the widest of several such stretches. But to count as hyperbolic it has to be larger in size than ε₂ in both, and no such range is 0.05 eV wide. Within that stretch it comes nearest at 2.88 eV, where ε is 3.2 + 17i along a, 4.3 + 16i along b and −2.6 + 16i along c."]}, "run_times": {"this_property": ["r²SCAN single point with independent-particle optics (11 atoms, 288 k-points, 148 bands, k·p interpolation between the k-points): 3.9 min on 4 vCPUs (AMD EPYC)."]}}